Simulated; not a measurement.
{"formula": "La4S2Br3", "space_group": "P-3m1", "property": "electric field gradients and quadrupole couplings", "method": {"name": "r²SCAN+rVV10", "program": "dft", "known_error": "In our tests on 74 crystals, 83 quadrupole couplings of various elements lay typically 10% from the measured ones, and within 25% four times in five, though small ones can be far off."}, "notes": ["The gradients are for atoms at rest. Vzz is the tensor's principal value of largest size. A coupling is the size of eQVzz/h, for the isotope's tabulated quadrupole moment Q (Stone, IAEA, INDC(NDS)-0833, 2021). A site's number counts its element's sites in the structure's order."], "caution": "Some of these results are doubtful; see the notes after them.", "structure": {"cell": {"a": 4.182, "c": 17.093}, "sites": [["La", "2c", 0, 0, 0.3005], ["La", "2d", "1/3", "2/3", 0.1196], ["S", "2d", "1/3", "2/3", 0.7897], ["Br", "1a", 0, 0, 0], ["Br", "2d", "1/3", "2/3", 0.4113]], "relaxed_in": "r²SCAN+rVV10", "starting_structure": "a calculated one from the Alexandria database"}, "values": {"sites": {"La1": {"Vzz_1e21_V_per_m2": -0.06, "asymmetry": 0.0, "isotope": "139La", "quadrupole_coupling_size_MHz": 0.279, "highest_NQR_line_MHz": 0.06}, "La2": {"Vzz_1e21_V_per_m2": 1.54, "asymmetry": 0.0, "isotope": "139La", "quadrupole_coupling_size_MHz": 7.65, "highest_NQR_line_MHz": 1.64}, "S": {"Vzz_1e21_V_per_m2": 0.6, "asymmetry": 0.0, "isotope": "33S", "quadrupole_coupling_size_MHz": 1.01, "highest_NQR_line_MHz": 0.506}, "Br1": {"Vzz_1e21_V_per_m2": 0.85, "asymmetry": 0.0, "Vzz_axis": "along c", "isotope": "79Br", "quadrupole_coupling_size_MHz": 6.36, "highest_NQR_line_MHz": 3.18}, "Br2": {"Vzz_1e21_V_per_m2": 0.06, "asymmetry": 0.0, "Vzz_axis": "along c", "isotope": "79Br", "quadrupole_coupling_size_MHz": 0.485, "highest_NQR_line_MHz": 0.242}}}, "ground_state": {"method": "r²SCAN+rVV10", "program": "dft", "energy_above_hull_meV_per_atom": 18, "magnetic_order": "none"}, "notes_on_the_results": {"notes": ["At Br1, a coarser mesh of k-points changes the gradient by 15%.", "At Br2, a coarser mesh of k-points changes the gradient by 15%.", "By Löwdin's projections, Br1's p orbital along the axis of Vzz holds 1.73 electrons, and the two across it 1.76 each on average; Br2's p orbital along the axis of Vzz holds 1.78 electrons, and the two across it 1.78 each on average. These counts move charge from anions to cations, so they compare only between sites with like neighbours, and to about 0.03 electron. In our tests an imbalance of under 0.2 electron followed the gradient poorly.", "At La1, La2 and S, a coarser mesh of k-points may change the gradient by up to a quarter, or by 0.04 × 10²¹ V/m² where it is small."]}, "run_times": {"this_property": ["r²SCAN+rVV10 single point with electric field gradients, 2 runs (9 atoms): 13 s (900 k-points) and 19 s (1,800 k-points) on 16 vCPUs (Intel Xeon).", "r²SCAN+rVV10 single point (9 atoms, 441 k-points): 8 s on 16 vCPUs (Intel Xeon).", "Together these used 11 vCPU-minutes."]}}